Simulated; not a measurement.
{"formula": "CsOs2O6", "space_group": "Fd-3m", "property": "sound speeds, the Debye temperature, and rough estimates of the thermal conductivity", "method": {"name": "Christoffel's equation for sound, starting from the crystal as relaxed in MS2", "program": "VASP 6.6.1", "run_in": "MS2", "by_quantity": ["Debye temperature, longitudinal speed of sound, transverse speed of sound: MS2, from the elastic constants"], "in_general": "The elastic constants, from strained cells in the ground state's own method, give the speeds and the Debye temperature. Cahill's model gives the conductivity of a glass, and Slack's formula a rough one for the crystal, with no scattering calculated and the anharmonicity guessed from Poisson's ratio. In our test on 51 measured crystals, with r²SCAN's elastic constants, Slack's was typically off by a factor of 2.6, either way. The ground state's own program gives the stresses. Our own scripts fit the elastic constants to them, and apply the published formulas."}, "structure": {"origin_choice": 2, "cell": {"a": 10.15}, "sites": [["Cs", "8a", 0.125, 0.125, 0.125], ["Os", "16d", 0.5, 0.5, 0.5], ["O", "48f", 0.4361, 0.125, 0.125]], "relaxed_in": "MS2", "starting_structure": "a calculated one from the Materials Project"}, "values": {"longitudinal_sound_speed_of_a_polycrystal_in_km/s": 5.88, "shear_sound_speed_of_a_polycrystal_in_km/s": 3.41, "Debye_mean_of_the_sound_speeds_in_km/s": 3.78, "highest_sound_speed_in_any_direction_in_km/s": 6.04, "lowest_sound_speed_in_any_direction_in_km/s": 3.13, "acoustic_impedance_of_a_polycrystal_in_MRayl": 45.5, "Debye_temperature_from_the_elastic_constants_in_K": 461, "least_lattice_thermal_conductivity_at_300_K_by_Cahill's_model_in_W/(m_K)": 1.03, "lattice_thermal_conductivity_at_300_K_by_Slack's_formula_in_W/(m_K)": null}, "notes_on_the_results": {"notes": ["Sound, from the elastic constants by VASP's MS2: in a polycrystal 5.88 km/s lengthwise and 3.41 in shear, from a bulk modulus of 147 GPa, a shear modulus of 90.2 GPa and a density of 7.74 g/cm³. Its acoustic impedance is 45.5 MRayl.", "The three waves' speeds in km/s are 5.66, 3.62 and 3.62 along a. Over all directions they range from 3.13 to 6.04.", "Debye temperature: 461 K, from a mean speed of 3.78 km/s, which is over the single crystal's directions and weights the slowest waves most.", "Cahill's model gives 1.03 W/(m K) at 300 K for the conductivity that its lattice would have as a glass, which is roughly the least that it could have.", "In MS2 it is a metal, whose electrons carry and scatter heat, so Slack's estimate is left out."]}, "run_times": {"this_calculation": ["The learned potential PET-OMat, finite-difference Hessian to precondition DFT's relaxation, 2 runs (18 atoms): 11 s each on 4 vCPUs (AMD EPYC).", "VASP, MS2 relaxation in a fixed cell for the elastic constants, 2 runs (18 atoms, 8×8×8 k-mesh): 15 min (4 steps) and 17 min (5 steps) on 32 vCPUs.", "Together these used 17 vCPU-hours."]}}